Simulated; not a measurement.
{"series": "Responses to fields and strains: ZnO with 2n Ga on cation sites and n cation vacancies, in a cell of 48 formula units, stress-free", "what_changes": "the number n", "about": "These values are gathered from the members' own records, and the series may have further members that aren't given here. A pair of members is compared in the methods that have both. The methods disagree on it if two put it in opposite orders, each by more than any stated margin, and it's otherwise too close to tell if one is within that margin. Signs are counted likewise. A percentage is null where the mean size is within the margin. Agreement between methods doesn't show that they're right.", "quantities": [{"quantity": "the wurtzite phase's static permittivity along c", "methods_and_checks": ["DFT, for one domain at 0 K, from structures that the learned potential PET-MAD proposed. Each functional has its own relaxations. Against measurements, the static permittivity of stress-free cells in r²SCAN+rVV10 had errors of +12 to +18% (2 values) in ZnO and its alloys."], "members": [{"member": "n = 0 (Zn48O48)", "r²SCAN+rVV10": 9.52, "r²SCAN": 9.65, "PBEsol": 10.86, "LDA": 10.11, "HSE06": 9.04}, {"member": "n = 1 (Zn45Ga2O48)", "r²SCAN+rVV10": 10.14, "r²SCAN": 10.34, "PBEsol": 11.45, "LDA": 10.7, "HSE06": 10.02}, {"member": "n = 2 (Zn42Ga4O48)", "note": "Its own record lists a doubt. In PBEsol the wurtzite phase's gap is under 0.6 eV, where a functional's error in the gap can weigh heavily on the responses.", "r²SCAN+rVV10": 9.94, "r²SCAN": 10.05, "PBEsol": 11.14, "LDA": 10.46, "HSE06": 9.56}, {"member": "n = 3 (Zn39Ga6O48)", "r²SCAN+rVV10": 9.83, "r²SCAN": 9.85, "PBEsol": 10.85, "LDA": 10.24, "HSE06": 9.29}], "agreement": {"margin": 0.05, "all methods": {"on_each_member's_sign": {"agree": 4, "disagree": 0}, "on_each_pair's_order": {"agree": 5, "disagree": 0, "too_close_to_tell": 1}}, "r²SCAN against r²SCAN+rVV10": {"on_each_member's_sign": {"agree": 4, "disagree": 0}, "on_each_pair's_order": {"agree": 6, "disagree": 0}, "mean_difference": 0.115, "mean_absolute_difference_as_percent_of_the_mean_size": 1.2, "mean_absolute_difference_in_changes_between_members_as_percent_of_their_mean_size": 28.4}, "PBEsol against r²SCAN+rVV10": {"on_each_member's_sign": {"agree": 4, "disagree": 0}, "on_each_pair's_order": {"agree": 5, "disagree": 0, "too_close_to_tell": 1}, "mean_difference": 1.22, "mean_absolute_difference_as_percent_of_the_mean_size": 12.4, "mean_absolute_difference_in_changes_between_members_as_percent_of_their_mean_size": 54.3}, "LDA against r²SCAN+rVV10": {"on_each_member's_sign": {"agree": 4, "disagree": 0}, "on_each_pair's_order": {"agree": 6, "disagree": 0}, "mean_difference": 0.52, "mean_absolute_difference_as_percent_of_the_mean_size": 5.3, "mean_absolute_difference_in_changes_between_members_as_percent_of_their_mean_size": 29.4}, "HSE06 against r²SCAN+rVV10": {"on_each_member's_sign": {"agree": 4, "disagree": 0}, "on_each_pair's_order": {"agree": 6, "disagree": 0}, "mean_difference": -0.38, "mean_absolute_difference_as_percent_of_the_mean_size": 3.9, "mean_absolute_difference_in_changes_between_members_as_percent_of_their_mean_size": 69.0}}}, {"quantity": "the wurtzite phase's e33, in C/m²", "methods_and_checks": ["DFT, for one domain at 0 K, from structures that the learned potential PET-MAD proposed. Each functional has its own relaxations. Against measurements, the constants e of stress-free cells in r²SCAN+rVV10 had errors of +9 to +43% (3 values) in ZnO and its alloys."], "members": [{"member": "n = 0 (Zn48O48)", "r²SCAN+rVV10": 1.33, "r²SCAN": 1.26, "PBEsol": 1.25, "LDA": 1.32, "HSE06": 1.16}, {"member": "n = 1 (Zn45Ga2O48)", "r²SCAN+rVV10": 1.31, "r²SCAN": 1.24, "PBEsol": 1.21, "LDA": 1.28, "HSE06": 1.15}, {"member": "n = 2 (Zn42Ga4O48)", "note": "Its own record lists a doubt. In PBEsol the wurtzite phase's gap is under 0.6 eV, where a functional's error in the gap can weigh heavily on the responses.", "r²SCAN+rVV10": 1.34, "r²SCAN": 1.27, "PBEsol": 1.23, "LDA": 1.3, "HSE06": 1.17}, {"member": "n = 3 (Zn39Ga6O48)", "r²SCAN+rVV10": 1.39, "r²SCAN": 1.29, "PBEsol": 1.26, "LDA": 1.35, "HSE06": 1.16}], "agreement": {"margin": 0.015, "all methods": {"on_each_member's_sign": {"agree": 4, "disagree": 0}, "on_each_pair's_order": {"agree": 1, "disagree": 0, "too_close_to_tell": 5}}, "r²SCAN against r²SCAN+rVV10": {"on_each_member's_sign": {"agree": 4, "disagree": 0}, "on_each_pair's_order": {"agree": 5, "disagree": 0, "too_close_to_tell": 1}, "mean_difference": -0.0775, "mean_absolute_difference_as_percent_of_the_mean_size": 5.8, "mean_absolute_difference_in_changes_between_members_as_percent_of_their_mean_size": 36.0}, "PBEsol against r²SCAN+rVV10": {"on_each_member's_sign": {"agree": 4, "disagree": 0}, "on_each_pair's_order": {"agree": 4, "disagree": 0, "too_close_to_tell": 2}, "mean_difference": -0.105, "mean_absolute_difference_as_percent_of_the_mean_size": 7.8, "mean_absolute_difference_in_changes_between_members_as_percent_of_their_mean_size": 64.0}, "LDA against r²SCAN+rVV10": {"on_each_member's_sign": {"agree": 4, "disagree": 0}, "on_each_pair's_order": {"agree": 5, "disagree": 0, "too_close_to_tell": 1}, "mean_difference": -0.03, "mean_absolute_difference_as_percent_of_the_mean_size": 2.2, "mean_absolute_difference_in_changes_between_members_as_percent_of_their_mean_size": 40.0}, "HSE06 against r²SCAN+rVV10": {"on_each_member's_sign": {"agree": 4, "disagree": 0}, "on_each_pair's_order": {"agree": 1, "disagree": 0, "too_close_to_tell": 5}, "mean_difference": -0.183, "mean_absolute_difference_as_percent_of_the_mean_size": 13.6, "mean_absolute_difference_in_changes_between_members_as_percent_of_their_mean_size": 84.0}}}, {"quantity": "the wurtzite phase's d33 with its plane clamped, in pm/V", "methods_and_checks": ["DFT, for one domain at 0 K, from structures that the learned potential PET-MAD proposed. Each functional has its own relaxations. Against measurements, the constants d of stress-free cells in r²SCAN+rVV10 had errors of +71 to +122% (2 values) in ZnO and its alloys."], "members": [{"member": "n = 0 (Zn48O48)", "r²SCAN+rVV10": 5.95, "r²SCAN": 5.71, "PBEsol": 5.75, "LDA": 5.51, "HSE06": 5.3}, {"member": "n = 1 (Zn45Ga2O48)", "r²SCAN+rVV10": 6.29, "r²SCAN": 6.0, "PBEsol": 5.98, "LDA": 5.74, "HSE06": 5.59}, {"member": "n = 2 (Zn42Ga4O48)", "note": "Its own record lists a doubt. In PBEsol the wurtzite phase's gap is under 0.6 eV, where a functional's error in the gap can weigh heavily on the responses.", "r²SCAN+rVV10": 6.83, "r²SCAN": 6.47, "PBEsol": 6.48, "LDA": 6.26, "HSE06": 6.0}, {"member": "n = 3 (Zn39Ga6O48)", "r²SCAN+rVV10": 7.95, "r²SCAN": 7.25, "PBEsol": 7.28, "LDA": 7.22, "HSE06": 6.42}], "agreement": {"margin": 0.05, "all methods": {"on_each_member's_sign": {"agree": 4, "disagree": 0}, "on_each_pair's_order": {"agree": 6, "disagree": 0}}, "r²SCAN against r²SCAN+rVV10": {"on_each_member's_sign": {"agree": 4, "disagree": 0}, "on_each_pair's_order": {"agree": 6, "disagree": 0}, "mean_difference": -0.398, "mean_absolute_difference_as_percent_of_the_mean_size": 5.9, "mean_absolute_difference_in_changes_between_members_as_percent_of_their_mean_size": 22.2}, "PBEsol against r²SCAN+rVV10": {"on_each_member's_sign": {"agree": 4, "disagree": 0}, "on_each_pair's_order": {"agree": 6, "disagree": 0}, "mean_difference": -0.382, "mean_absolute_difference_as_percent_of_the_mean_size": 5.7, "mean_absolute_difference_in_changes_between_members_as_percent_of_their_mean_size": 22.2}, "LDA against r²SCAN+rVV10": {"on_each_member's_sign": {"agree": 4, "disagree": 0}, "on_each_pair's_order": {"agree": 6, "disagree": 0}, "mean_difference": -0.573, "mean_absolute_difference_as_percent_of_the_mean_size": 8.5, "mean_absolute_difference_in_changes_between_members_as_percent_of_their_mean_size": 13.6}, "HSE06 against r²SCAN+rVV10": {"on_each_member's_sign": {"agree": 4, "disagree": 0}, "on_each_pair's_order": {"agree": 6, "disagree": 0}, "mean_difference": -0.928, "mean_absolute_difference_as_percent_of_the_mean_size": 13.7, "mean_absolute_difference_in_changes_between_members_as_percent_of_their_mean_size": 42.4}}}, {"quantity": "the wurtzite phase's thickness coupling kt², in %", "methods_and_checks": ["DFT, for one domain at 0 K, from structures that the learned potential PET-MAD proposed. Each functional has its own relaxations. This quantity wasn't checked against measurements in ZnO."], "members": [{"member": "n = 0 (Zn48O48)", "r²SCAN+rVV10": 8.6, "r²SCAN": 7.8, "PBEsol": 6.9, "LDA": 7.5, "HSE06": 7.1}, {"member": "n = 1 (Zn45Ga2O48)", "r²SCAN+rVV10": 8.4, "r²SCAN": 7.5, "PBEsol": 6.7, "LDA": 7.2, "HSE06": 6.8}, {"member": "n = 2 (Zn42Ga4O48)", "note": "Its own record lists a doubt. In PBEsol the wurtzite phase's gap is under 0.6 eV, where a functional's error in the gap can weigh heavily on the responses.", "r²SCAN+rVV10": 9.4, "r²SCAN": 8.4, "PBEsol": 7.5, "LDA": 8.1, "HSE06": 7.7}, {"member": "n = 3 (Zn39Ga6O48)", "r²SCAN+rVV10": 11.3, "r²SCAN": 9.7, "PBEsol": 8.7, "LDA": 9.7, "HSE06": 8.3}], "agreement": {"margin": 0.15, "all methods": {"on_each_member's_sign": {"agree": 4, "disagree": 0}, "on_each_pair's_order": {"agree": 6, "disagree": 0}}, "r²SCAN against r²SCAN+rVV10": {"on_each_member's_sign": {"agree": 4, "disagree": 0}, "on_each_pair's_order": {"agree": 6, "disagree": 0}, "mean_difference": -1.08, "mean_absolute_difference_as_percent_of_the_mean_size": 11.4, "mean_absolute_difference_in_changes_between_members_as_percent_of_their_mean_size": 26.3}, "PBEsol against r²SCAN+rVV10": {"on_each_member's_sign": {"agree": 4, "disagree": 0}, "on_each_pair's_order": {"agree": 6, "disagree": 0}, "mean_difference": -1.98, "mean_absolute_difference_as_percent_of_the_mean_size": 21.0, "mean_absolute_difference_in_changes_between_members_as_percent_of_their_mean_size": 30.5}, "LDA against r²SCAN+rVV10": {"on_each_member's_sign": {"agree": 4, "disagree": 0}, "on_each_pair's_order": {"agree": 6, "disagree": 0}, "mean_difference": -1.3, "mean_absolute_difference_as_percent_of_the_mean_size": 13.8, "mean_absolute_difference_in_changes_between_members_as_percent_of_their_mean_size": 16.8}, "HSE06 against r²SCAN+rVV10": {"on_each_member's_sign": {"agree": 4, "disagree": 0}, "on_each_pair's_order": {"agree": 6, "disagree": 0}, "mean_difference": -1.95, "mean_absolute_difference_as_percent_of_the_mean_size": 20.7, "mean_absolute_difference_in_changes_between_members_as_percent_of_their_mean_size": 48.4}}}, {"quantity": "the wurtzite phase's C33, in GPa", "methods_and_checks": ["DFT, for one domain at 0 K, from structures that the learned potential PET-MAD proposed. Each functional has its own relaxations. Against measurements, the stiffness of stress-free cells in r²SCAN+rVV10 had errors of −19 to +14% (5 values) in ZnO and its alloys."], "members": [{"member": "n = 0 (Zn48O48)", "r²SCAN+rVV10": 223.0, "r²SCAN": 221.0, "PBEsol": 217.0, "LDA": 239.0, "HSE06": 219.0}, {"member": "n = 1 (Zn45Ga2O48)", "r²SCAN+rVV10": 208.0, "r²SCAN": 207.0, "PBEsol": 202.0, "LDA": 222.0, "HSE06": 206.0}, {"member": "n = 2 (Zn42Ga4O48)", "note": "Its own record lists a doubt. In PBEsol the wurtzite phase's gap is under 0.6 eV, where a functional's error in the gap can weigh heavily on the responses.", "r²SCAN+rVV10": 196.0, "r²SCAN": 196.0, "PBEsol": 191.0, "LDA": 208.0, "HSE06": 195.0}, {"member": "n = 3 (Zn39Ga6O48)", "r²SCAN+rVV10": 175.0, "r²SCAN": 178.0, "PBEsol": 173.0, "LDA": 188.0, "HSE06": 181.0}], "agreement": {"margin": 1.5, "all methods": {"on_each_member's_sign": {"agree": 4, "disagree": 0}, "on_each_pair's_order": {"agree": 6, "disagree": 0}}, "r²SCAN against r²SCAN+rVV10": {"on_each_member's_sign": {"agree": 4, "disagree": 0}, "on_each_pair's_order": {"agree": 6, "disagree": 0}, "mean_difference": 0.0, "mean_absolute_difference_as_percent_of_the_mean_size": 0.7, "mean_absolute_difference_in_changes_between_members_as_percent_of_their_mean_size": 10.3}, "PBEsol against r²SCAN+rVV10": {"on_each_member's_sign": {"agree": 4, "disagree": 0}, "on_each_pair's_order": {"agree": 6, "disagree": 0}, "mean_difference": -4.75, "mean_absolute_difference_as_percent_of_the_mean_size": 2.4, "mean_absolute_difference_in_changes_between_members_as_percent_of_their_mean_size": 8.3}, "LDA against r²SCAN+rVV10": {"on_each_member's_sign": {"agree": 4, "disagree": 0}, "on_each_pair's_order": {"agree": 6, "disagree": 0}, "mean_difference": 13.8, "mean_absolute_difference_as_percent_of_the_mean_size": 6.9, "mean_absolute_difference_in_changes_between_members_as_percent_of_their_mean_size": 8.3}, "HSE06 against r²SCAN+rVV10": {"on_each_member's_sign": {"agree": 4, "disagree": 0}, "on_each_pair's_order": {"agree": 6, "disagree": 0}, "mean_difference": -0.25, "mean_absolute_difference_as_percent_of_the_mean_size": 1.6, "mean_absolute_difference_in_changes_between_members_as_percent_of_their_mean_size": 19.9}}}]}